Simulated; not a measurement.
{"formula": "Ti2CoCu", "space_group": "P4/mmm", "property": "magnetocrystalline anisotropy and orbital moments", "method": {"name": "r²SCAN with spin–orbit coupling, in the projected form, by second variation, summed by tetrahedra", "program": "dft", "known_error": "On 20 ferromagnetic metals in our tests, given their measured structures and orders, it had the measured easy direction for 16 and the anisotropy constant within a factor of two for 10, but another order can reverse its sign. r²SCAN has no unique form for spins that can tilt. On 60 random magnets with small cells, in the DFT code but with smearing, older PAW data and coarser k-meshes, the spin–orbit part in its multicollinear form, which we trust less, differed from the projected form's by a median of 21%, and had the other sign for 6. In the projected form, second variation came within 10% of self-consistent runs for 56 of the 58 of those that had both."}, "notes": ["The anisotropy is for 0 K, and includes the dipolar energy. We haven't tested the orbital moments against measurements.", "The remaining notes are on the crystal's structure and ground state.", "r²SCAN puts the magnetic metals Cr, Fe and Co too low in energy beside many of their compounds, so one that has been made can seem unstable, most of all where that element is among its competing phases.", "r²SCAN can give a metal moments that are too large, or that the real one lacks, and can choose the wrong order."], "structure": {"cell": {"a": 3.028, "c": 6.061}, "sites": [["Ti", "2g", 0, 0, 0.2436], ["Co", "1c", 0.5, 0.5, 0], ["Cu", "1d", 0.5, 0.5, 0.5]], "relaxed_in": "r²SCAN", "starting_structure": "a calculated one from the Alexandria database"}, "values": {"anisotropy_constant_MJ_per_m3": -0.036, "anisotropy_energy_meV_per_magnetic_atom": -0.012, "easy_plane_at_right_angles_to": "c", "direction_is_clear_of_the_k_point_error": true, "orbital_moments_μB": {"spins along c": {"Ti": -0.009, "Co": 0.048, "Cu": 0.004}, "spins along a": {"Ti": -0.009, "Co": 0.049, "Cu": 0.004}}}, "ground_state": {"method": "r²SCAN", "program": "dft", "energy_above_hull_meV_per_atom": 51, "magnetic_order": "ferrimagnetic"}, "notes_on_the_results": {"notes": ["Spin–orbit coupling is added to the collinear state by second variation. In r²SCAN the spin moments within atomic spheres are Ti −0.45, Co 1.55, Cu −0.09 μB. The magnetic atoms are taken to be those of Co.", "The spins lie in the plane at right angles to c. Along c they cost 0.0124 meV per magnetic atom more, so K = −0.0359 MJ/m³, to within about 0.0023 from the k-points and how they are summed.", "In meV per magnetic atom, the energy along a less that along c is made of +0.0046 from spin–orbit coupling in second variation with smearing, −0.0016 from removing the smearing and −0.0154 from the dipolar fields between the atoms (without a sample's shape). Half the change in each element's spin–orbit energy is Ti +0.0027, Co −0.0003, Cu +0.0020. That splits what two elements cause together equally between them, and would add up to the first part if second order were exact.", "Orbital moments are means over a site's atoms, projected on orthogonalised (Löwdin) atomic orbitals, in second variation, and positive where parallel to the atom's spin.", "The dipolar part is summed over the spin density of the run without spin–orbit coupling. It leaves out each atom's field on itself, taking an atom to be all the points that lie nearest to it. With touching spheres as the atoms, it would be −0.0150 meV per magnetic atom, in place of −0.0154.", "In its projected form, r²SCAN sees the spin density only along the direction that is being tested, so a tilt of the spins away from that direction has no exchange field.", "The finest k-mesh has 6,912 points. The directions' energies are summed on it by tetrahedra, which have no smearing but converge more slowly with the k-mesh. The density, the spin and orbital moments and the elements' shares have a Gaussian smearing of 0.1 eV. The PAW data and the cutoff, of 561 eV, are the defaults of the DFT code."]}, "run_times": {"this_property": ["r²SCAN single point (4 atoms, 864 k-points, spin-polarised): 8 s on 4 vCPUs (Intel Xeon).", "NumPy and SciPy, dipolar sum over the spin density: 1 s on 4 vCPUs (Intel Xeon).", "r²SCAN single point with force-theorem magnetic anisotropy, continued from the converged state (4 atoms, 864 k-points, 6,912-point k-mesh for the non-self-consistent bands, spin-polarised): 67 s on 4 vCPUs (Intel Xeon).", "Together these used 5.1 vCPU-minutes."]}}